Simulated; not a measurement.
{"formula": "Bi3InS6", "space_group": "R3m", "property": "Seebeck coefficient against doping and temperature", "of": {"carriers": "electrons"}, "method": {"name": "Boltzmann equation at a constant relaxation time, on HSE06's bands with spin–orbit coupling, as our own script fitted them to its levels and r²SCAN's", "program": "The DFT code and BoltzTraP2 26.3.1", "known_error": "In our tests on 16 doped crystals with gaps under 1 eV in r²SCAN, it missed 66 measured coefficients by 20 μV/K in the median, and nine in ten by under 70. Our checks add no k-points between the lines that a note describes, so a value can occasionally be off by several times what they show, above all where many bands cross near an edge, as in a supercell."}, "notes": ["Each mass is that of one parabolic band with as many electrons and the same conductivity or Seebeck coefficient. Those are of the electrons alone, and count the undoped crystal's own among them.", "While one sign of carrier conducts, the coefficient depends on how the relaxation time changes with energy, and not on its length. The second set of values has scattering in proportion to the density of states, which in doped crystals missed measurements by more, nearly always falling short, and sometimes had the wrong sign.", "The highest power factor is sought among the dopings of 10¹⁷ to 10²¹ per cm³ that give the coefficient the carriers' own sign, and leave the Fermi level within 0.5 eV of the gap.", "Doping only moves the Fermi level in the static crystal's bands, which is crude at 10²¹ per cm³. Phonon drag and polarons are left out, and whether the crystal can be so doped or so heated isn't calculated.", "The remaining notes are on the crystal's structure and ground state.", "The ground state's two gaps alone don't show whether spin–orbit coupling has inverted the bands.", "Without spin–orbit coupling, the gap in r²SCAN+rVV10 of a compound of Pb, Bi or Po can be far wider than the real one, as it is in PbTe and Bi₂Te₃.", "With spin–orbit coupling a gap in r²SCAN+rVV10 is usually too narrow, unless the bands are inverted, so it needn't be nearer the real one than the gap without."], "caution": "Some of these results are doubtful; see the notes after them.", "structure": {"cell": {"a": 3.96, "c": 55.661}, "sites": [["Bi", "3a", 0, 0, 0], ["Bi", "3a", 0, 0, 0.1031], ["Bi", "3a", 0, 0, 0.5041], ["In", "3a", 0, 0, 0.6022], ["S", "3a", 0, 0, 0.197], ["S", "3a", 0, 0, 0.2993], ["S", "3a", 0, 0, 0.41], ["S", "3a", 0, 0, 0.6927], ["S", "3a", 0, 0, 0.8034], ["S", "3a", 0, 0, 0.915]], "relaxed_in": "r²SCAN+rVV10", "starting_structure": "a calculated one, made by putting other elements into a structure from the Materials Project or the Crystallography Open Database and relaxing it with the learned potential PET-OMat"}, "values": {"net_doping_per_cm3": [1e+18, 1e+19, 1e+20, 1e+21], "seebeck_coefficient_microvolt_per_K": {"300 K": [-371, -179, -34, null], "600 K": [-441, -244, -74, null], "900 K": [-433, -288, -113, null]}, "seebeck_coefficient_with_scattering_by_density_of_states_microvolt_per_K": {"300 K": [-338, -156, -20, null], "600 K": [-415, -221, -39, null], "900 K": [-433, -254, -62, null]}, "seebeck_coefficient_by_axis_microvolt_per_K": {"a": {"300 K": [-374, -181, -34, null], "600 K": [-442, -246, -74, null], "900 K": [-444, -289, -113, null]}, "c": {"300 K": [-287, -86, null, null], "600 K": [-338, -138, null, null], "900 K": [192, null, null, null]}}, "conductivity_over_relaxation_time_1e18_per_ohm_m_s": {"300 K": [0.089, 0.87, 6.9, null], "600 K": [0.081, 0.8, 6.6, null], "900 K": [0.086, 0.73, 6.2, null]}, "conductivity_over_relaxation_time_by_axis_1e18_per_ohm_m_s": {"a": {"300 K": [0.13, 1.3, 10, null], "600 K": [0.12, 1.2, 9.9, null], "900 K": [0.13, 1.1, 9.2, null]}, "c": {"300 K": [0.0084, 0.057, null, null], "600 K": [0.0037, 0.029, null, null], "900 K": [0.0046, null, null, null]}}, "undoped_seebeck_coefficient_microvolt_per_K": {"600 K": -345, "900 K": -267}, "undoped_seebeck_coefficient_with_scattering_by_density_of_states_microvolt_per_K": {"600 K": -630, "900 K": -462}, "undoped_seebeck_coefficient_by_axis_microvolt_per_K": {"a": {"600 K": -462, "900 K": -330}, "c": {"600 K": 712, "900 K": 573}}, "undoped_conductivity_over_relaxation_time_1e18_per_ohm_m_s": {"600 K": 0.0015, "900 K": 0.036}, "undoped_conductivity_over_relaxation_time_by_axis_1e18_per_ohm_m_s": {"a": {"600 K": 0.002, "900 K": 0.051}, "c": {"600 K": 0.00044, "900 K": 0.0076}}, "undoped_carriers_of_each_sign_per_cm3": {"600 K": 1.3e+16, "900 K": 3.8e+17}, "fermi_level_above_the_conduction_band_bottom_eV": {"300 K": [-0.05, 0.02, 0.21, null], "600 K": [-0.15, -0.02, 0.2, null], "900 K": [-0.26, -0.08, 0.17, null]}, "conductivity_mass_in_electron_masses": {"300 K": [0.32, 0.32, 0.41, null], "600 K": [0.35, 0.35, 0.43, null], "900 K": [0.38, 0.39, 0.46, null]}, "seebeck_mass_in_electron_masses": {"300 K": [0.38, 0.37, 0.24, null], "600 K": [0.33, 0.32, 0.28, null], "900 K": [0.31, 0.31, 0.3, null]}, "highest_power_factor_over_relaxation_time_1e10_W_per_m_K2_s": {"300 K": 2.8, "600 K": 5.5, "900 K": 8.5}, "doping_at_that_power_factor_per_cm3": {"300 K": 1e+19, "600 K": 3e+19, "900 K": 5e+19}, "seebeck_coefficient_at_that_power_factor_microvolt_per_K": {"300 K": -161, "600 K": -168, "900 K": -161}, "gap_of_these_bands_eV": 0.81}, "ground_state": {"method": "r²SCAN+rVV10", "program": "dft", "energy_above_hull_meV_per_atom": 42, "magnetic_order": "none"}, "notes_on_the_results": {"notes": ["The bands are r²SCAN's, corrected by a fit to HSE06's own levels at 35 k-points. Near the edges the fit misses a point that is left out of it by about 3 meV, on average.", "The bands have a gap of 0.81 eV, against a gap of 0.60 eV in r²SCAN with spin–orbit coupling.", "The sums count the calculated bands' states within 1.2 eV of the band edges, with BoltzTraP2's limit on the Fermi function's argument (fd._FD_XMAX) set to 60. For the second set, our script finds the mean squared velocity at each energy in bins of 0.005 meV, on up to eight randomly shifted k-meshes.", "BoltzTraP2 interpolated the bands from 611 k-points that symmetry leaves distinct, and misses further points near the edges by about 2 meV. The crystal's lattice planes lie up to 18.6 Å apart, so each k-point near a band edge was put on a line of 16 across the zone, at right angles to those planes. As a check, the sums were repeated with lines of half as many, and with a Fourier series that is smoother from one line to the next, each time with other random shifts. That changes the given tables of Seebeck coefficients and conductivities by 4% or less, with a coefficient's size taken as at least 86 μV/K and at most 500. The values along an axis are null wherever it conducts under 2% as well as the best, since the fit's errors of a few meV can exceed the bands' own dispersion along it.", "The undoped crystal's own electrons and holes change the coefficient by 10 μV/K or more up to 10¹⁸ per cm³ at 900 K, and the second set's often at heavier doping and lower temperature too. Those values hang on the gap, and on giving electrons and holes the same relaxation time.", "The undoped values hang on the gap, and the coefficient above all on the assumption that electrons and holes have the same relaxation time. At 600 K they hold only for a perfect crystal, since a real one's defects can outnumber so few carriers. At 300 K so few carriers cross the gap that they aren't given.", "A Seebeck coefficient is also null where the Fermi level would lie over 0.5 eV beyond the gap, which wasn't calculated.", "The values without an axis are for grains of all orientations side by side. It can conduct under 5% as well along c as it does at best, so the coefficient there is of little use, and a few carriers of the other sign can set it.", "The remaining notes are on the crystal's structure and ground state.", "The crystal's relaxation moved far from the starting structure."]}, "run_times": {"this_property": ["r²SCAN single point, 2 runs (10 atoms): 7 s (49 k-points) and 13 s (196 k-points) on 4 vCPUs (AMD EPYC).", "r²SCAN single point with band energies, 3 runs (10 atoms, 49 k-points): from 7 s (bands at 6 k-points) to 22 s (bands at 42 k-points) on 4 vCPUs (AMD EPYC), summing to 39 s.", "r²SCAN+SOC single point with band energies, 7 runs (10 atoms, 49 k-points): from 18 s (bands at 24 k-points) to 2.1 min (bands at 136 k-points) on 16 vCPUs, summing to 9.2 min.", "r²SCAN+SOC single point with band energies (10 atoms, 49 k-points, bands at 5 k-points): 20 s on 4 vCPUs (AMD EPYC).", "Gaussian-process model of a hybrid's correction to the bands, 3 runs: 1 to 2 s each on 4 vCPUs (Intel Xeon), summing to 5 s.", "HSE06+SOC single point with band energies, 2 runs (10 atoms, 25 k-points, light settings): 3.6 min (bands at 12 k-points) and 4.9 min (bands at 18 k-points) on 16 vCPUs (AMD EPYC).", "BoltzTraP2, band interpolation and Boltzmann transport, 3 runs (10 atoms, 12 bands): from 13 s (311 irreducible k-points) to 39 s (611 irreducible k-points) on 4 vCPUs (AMD EPYC), summing to 83 s.", "Together these used 4.9 vCPU-hours."]}}